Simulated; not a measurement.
{"formula": "K3CeSn2Se6", "space_group": "C2/m", "property": "plasma frequency and Fermi velocity", "method": {"name": "r²SCAN+rVV10", "program": "The DFT code and BoltzTraP2 26.3.1", "known_error": "In our tests on 28 metals, its plasma frequencies missed the measured ones by 13% in the median and were mostly too high, most of all in the magnets Fe and FeSn, at 1.7 and 2.6 times the measured."}, "notes": ["BoltzTraP2 interpolated the bands from 504 irreducible k-points. The sums over the Fermi surface are at 300 K, without spin–orbit coupling. The plasma frequency is Drude's, unscreened. All electrons are taken to have one mean free path λ, which isn't calculated. Correlations that make electrons heavier are left out.", "Where Ce's 4f states lie at the Fermi level, their correlation can make the real velocity and plasma frequency far lower.", "The remaining notes are on the crystal's structure and ground state.", "r²SCAN leaves the 4f electron of trivalent Ce at the Fermi level, which can make an insulator a metal. A partly filled 4f shell has several states in r²SCAN, and a calculation can end in one that is up to 0.1 eV per atom above the lowest."], "caution": "Some of these results are doubtful; see the notes after them.", "values": {"plasma_frequency_eV": 1.44, "rms_fermi_velocity_1e5_m_per_s": 1.95, "resistivity_times_mean_free_path_1e-16_ohm_m2": 49.0, "lowest_plasma_frequency_eV": 0.14, "highest_plasma_frequency_eV": 1.77, "resistivity_times_mean_free_path_along_best_axis_1e-16_ohm_m2": 32.4, "resistivity_times_mean_free_path_along_worst_axis_1e-16_ohm_m2": null}, "structure": {"cell": {"a": 7.378, "b": 12.775, "c": 7.881, "beta": 108.14}, "sites": [["K", "2a", 0, 0, 0], ["K", "4g", 0, 0.3299, 0], ["Ce", "2d", 0, 0.5, 0.5], ["Sn", "4h", 0, 0.1662, 0.5], ["Se", "4i", 0.2414, 0, 0.7073], ["Se", "8j", 0.2325, 0.3361, 0.7064]], "relaxed_in": "r²SCAN+rVV10", "starting_structure": "a calculated one from the Alexandria database"}, "ground_state": {"method": "r²SCAN+rVV10", "program": "dft", "energy_above_hull_meV_per_atom": 56, "magnetic_order": "none"}, "notes_on_the_results": {"notes": ["The plasma frequency is 1.77 eV along b, 1.75 along a and 0.14 normal to the ab plane, with a root mean square of 1.44. On their own k-mesh, these sums have 0.62 states per eV and atom at the Fermi level.", "The resistivity times λ is 32.4 × 10⁻¹⁶ Ω m² along b, 33.2 along a and 3500 normal to the ab plane, with a harmonic mean of 49.0. A product of over 999 isn't given as a value, since it is only rough, and the k-mesh's noise can make it far too low.", "A plasma frequency under 0.2 eV may be mostly the k-mesh's noise."]}, "run_times": {"this_property": ["r²SCAN+rVV10 single point with band energies, 5 runs (12 atoms, 135 k-points): from 27 s (bands at 185 k-points) to 49 s (bands at 504 k-points) on 16 vCPUs (Intel Xeon), summing to 3.1 min.", "BoltzTraP2, band interpolation and Boltzmann transport, 3 runs (12 atoms, 3 bands): from 2 s (70 irreducible k-points) to 3 s (504 irreducible k-points) on 4 vCPUs (AMD EPYC), summing to 8 s.", "Together these used 51 vCPU-minutes."]}}